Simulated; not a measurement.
{"material": "amorphous Sb₂₄S₂₈Te₂₆Se₂₂", "family": "infrared chalcogenide glasses", "design": {"base": "S", "second": "Te", "second_percent": 26, "third": "Sb", "third_percent": 24, "fourth": "Se", "fourth_percent": 22}, "nominal_atomic_percent": {"S": 28.0, "Sb": 24.0, "Se": 22.0, "Te": 26.0}, "method": "A learned potential (a NEP) made 4 melts of about 100 atoms at 1400 K. The DFT code then cooled them on r²SCAN+rVV10's own forces, from 1200 to 300 K at 14 K/ps under 0.3 GPa, at Γ, with large-core PAW datasets, a cutoff of 300 eV, a smearing of 0.15 eV, steps of 7 fs and a loose convergence of the electrons. It then relaxed the atoms and the volume at 0 K, with its usual datasets. The load was chosen to bring six trial glasses near their measured densities when a learned potential cooled them. So fast a quench leaves more disorder than a real glass has, and the composition may really crystallise or unmix. The DFT code calculated the cells in r²SCAN+rVV10 at Γ, without spin. A cell counts as relaxed if no force is over 0.15 eV/Å. A learned potential proposes how the ions follow a strain or a field, and directions in which it slides are pinned. That can leave one cell's modulus a fifth too high. The moduli are Voigt's averages, an upper bound. Neighbours are counted within 0.4 Å of the sum of their covalent radii but not across four-membered rings, and their means are over the atoms. The mean bond length averages each kind of bond's median. The formation energy is from the elements' crystals, in the same build and at the same cutoff but on their own k-meshes, with no correction. The electrons' responses are plain r²SCAN's. ε∞ and the Born charges are by perturbation theory, on a shifted 2×2×2 mesh. The spectrum is the DFT code's, of independent electrons on a 2×2×2 mesh, with the empty bands raised by HSE06's shift. Tauc's line is fitted where α is 100,000 to 400,000 per cm. The index is at 1550 nm, from that spectrum alone. The index leaves out the defects' absorption, below the Tauc gap or under 0.25 eV in r²SCAN. From that cut up to the foot of the range of Tauc's fit, or to 0.2 eV above the cut if that is higher, ε₂ is capped by a curve of Tauc's form, (1 − cut/E)², which is scaled to meet the spectrum there, so that ε₂ falls to zero with no step. That shape is a choice. The index's standard error holds the cut and the cap still. A nearly gapless cell's index can be a fifth from the others'. In plain r²SCAN the mean gap of the cells is 0.99 eV at Γ, but 0.88 eV on the spectrum's mesh, so a gap at Γ can overstate a cell's band gap.", "check_against_measurements": "None of these values has been checked against measurements.", "density_g_per_cm3": {"mean": 4.731, "standard_error": 0.038, "cells": 4}, "youngs_modulus_gpa": null, "refractive_index": {"mean": 3.232, "standard_error": 0.061, "cells": 4}, "static_dielectric_constant": {"mean": 21.866, "standard_error": 1.397, "cells": 4}, "tauc_gap_ev": {"mean": 1.132, "standard_error": 0.087, "cells": 4}, "mean_coordination": {"mean": 2.32, "standard_error": 0.026, "cells": 4}, "mean_bond_length_angstrom": {"mean": 2.573, "standard_error": 0.005, "cells": 4}, "formation_energy_ev_per_atom": {"mean": -0.063, "standard_error": 0.002, "cells": 4}, "reuss_lower_bound_on_youngs_modulus_gpa": null, "neighbours": {"S": {"S": {"number": 0.107, "median_distance_angstrom": 2.08}, "Sb": {"number": 1.509, "median_distance_angstrom": 2.489}, "Se": {"number": 0.08, "median_distance_angstrom": 2.201}, "Te": {"number": 0.321, "median_distance_angstrom": 2.428}}, "Sb": {"S": {"number": 1.76, "median_distance_angstrom": 2.489}, "Se": {"number": 0.938, "median_distance_angstrom": 2.638}, "Te": {"number": 0.385, "median_distance_angstrom": 2.884}}, "Se": {"S": {"number": 0.102, "median_distance_angstrom": 2.201}, "Sb": {"number": 1.023, "median_distance_angstrom": 2.638}, "Se": {"number": 0.182, "median_distance_angstrom": 2.384}, "Te": {"number": 0.727, "median_distance_angstrom": 2.573}}, "Te": {"S": {"number": 0.346, "median_distance_angstrom": 2.428}, "Sb": {"number": 0.356, "median_distance_angstrom": 2.884}, "Se": {"number": 0.615, "median_distance_angstrom": 2.573}, "Te": {"number": 0.865, "median_distance_angstrom": 2.79}}}, "spectrum": {"note": "Near and below the gap it includes the defect states that so fast a quench leaves. There one cell's transition can dominate, and so coarse a mesh can exaggerate it.", "photon_energy_ev": [0.1, 0.6, 1.1, 1.6, 2.1, 2.6, 3.1, 3.6, 4.1], "epsilon_2": [0.0, 0.0, 0.017, 2.505, 6.733, 10.095, 11.727, 11.98, 11.113]}, "each_cells_hse06_gap_between_levels_at_gamma_ev": [1.433, 1.518, 1.294, 1.34], "hse06_shift_of_the_spectrum_ev": 0.42, "each_cells_refractive_index": [3.386, 3.165, 3.108, 3.261], "notes_on_the_results": {"why_null": "Values of youngs_modulus_gpa and reuss_lower_bound_on_youngs_modulus_gpa that aren't known to be sound are left out.", "remarks": ["HSE06's highest filled and lowest empty levels at Γ may be a defect's.", "HSE06's shift is how much further apart it puts the six levels on each side of the gap, on average, than r²SCAN does.", "Tauc's line is fitted to the cells' mean r²SCAN spectrum of independent electrons, raised by HSE06's shift, where α is 100,000 to 400,000 cm⁻¹.", "The cells that have a spectrum have a mean density of 4.731 g/cm³.", "The index depends on the place and the shape of its cut. With a linear ramp from 0.2 eV below the cut to 0.2 eV above it, in place of the cap, it would be 3.232."]}, "run_times": ["melt and quench on a learned NEP in LAMMPS, and an anneal on PET-MAD-S 1.6, of which only 4 hot melts are used here, 6 runs (100 atoms): 879 to 1,365 s each on 4 vCPUs (AMD EPYC).", "r²SCAN+rVV10 dynamics in the DFT code, for one of a quench's four stages, 16 runs (100 atoms): 274 to 448 s each on one H100.", "r²SCAN+rVV10 relaxation, 4 runs (100 atoms): 95 to 429 s each on 8 vCPUs (AMD EPYC, Intel Xeon).", "r²SCAN optical spectrum and HSE06 levels in the DFT code, 4 runs (100 atoms): 304 to 471 s each on 16 vCPUs (Intel Xeon).", "r²SCAN+rVV10 elastic constants in the DFT code, with the ions' moves proposed by the learned potential PET-MAD-S 1.6, 4 runs (100 atoms): 292 to 621 s each on 16 vCPUs (AMD EPYC, Intel Xeon).", "r²SCAN response to a field in the DFT code, 4 runs (100 atoms): 24 to 26 s each on one H100.", "r²SCAN+rVV10 force constants in the DFT code, along moves proposed by the learned potential PET-MAD-S 1.6, 4 runs (100 atoms): 129 to 336 s each on 16 vCPUs (AMD EPYC, Intel Xeon)."]}